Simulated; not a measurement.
{"formula": "SrCo2Ge2", "space_group": "I4/mmm", "property": "plasma frequency and Fermi velocity", "method": {"name": "r²SCAN", "program": "The DFT code and BoltzTraP2 26.3.1", "known_error": "In our tests on 28 metals, its plasma frequencies missed the measured ones by 13% in the median and were mostly too high, most of all in the magnets Fe and FeSn, at 1.7 and 2.6 times the measured."}, "notes": ["BoltzTraP2 interpolated the bands from 492 irreducible k-points. The sums over the Fermi surface are at 300 K, without spin–orbit coupling, averaged over magnetic domains. The plasma frequency is Drude's, unscreened. All electrons are taken to have one mean free path λ, which isn't calculated. Correlations that make electrons heavier are left out.", "These are the figures of the magnetic order that is given, and can change much with that order.", "The remaining notes are on the crystal's structure and ground state.", "r²SCAN can give a metal moments that are too large, or that the real one lacks, and can choose the wrong order."], "caution": "The crystal's structure or ground state is in some doubt; see the notes after the results.", "values": {"plasma_frequency_eV": 3.08, "rms_fermi_velocity_1e5_m_per_s": 4.89, "resistivity_times_mean_free_path_1e-16_ohm_m2": 26.1, "lowest_plasma_frequency_eV": 2.73, "highest_plasma_frequency_eV": 3.7, "resistivity_times_mean_free_path_along_best_axis_1e-16_ohm_m2": 19.8, "resistivity_times_mean_free_path_along_worst_axis_1e-16_ohm_m2": 31.0}, "structure": {"cell": {"a": 4.094, "c": 10.689}, "sites": [["Sr", "2a", 0, 0, 0], ["Co", "4d", 0, 0.5, 0.25], ["Ge", "4e", 0, 0, 0.3599]], "relaxed_in": "r²SCAN", "starting_structure": "a calculated one from the Materials Project"}, "ground_state": {"method": "r²SCAN", "program": "dft", "energy_above_hull_meV_per_atom": 0, "magnetic_order": "antiferromagnetic"}, "notes_on_the_results": {"notes": ["The plasma frequency is 2.73 eV in the ab plane and 3.70 along c, with a root mean square of 3.08.", "The resistivity times λ is 31.0 × 10⁻¹⁶ Ω m² in the ab plane and 19.8 along c, with a harmonic mean of 26.1.", "The remaining notes are on the crystal's structure and ground state.", "In its magnetic order, a distortion strains the crystal by up to 0.3%, which is averaged out in the structure that is given."]}, "run_times": {"this_property": ["r²SCAN single point with band energies, 5 runs (10 atoms, 600 k-points, spin-polarised): from 48 s to 72 s (both of those: bands at 320 k-points) on 16 vCPUs (AMD EPYC), summing to 5.0 min.", "BoltzTraP2, band interpolation and Boltzmann transport, 3 runs (10 atoms, 10 bands): from 4 s (84 irreducible k-points) to 5 s (492 irreducible k-points) on 4 vCPUs (AMD EPYC), summing to 13 s.", "Together these used 80 vCPU-minutes."]}}